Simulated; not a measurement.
{"formula": "ScMg2In5", "space_group": "I4/mmm", "property": "electric field gradients and quadrupole couplings", "method": {"name": "r²SCAN", "program": "dft", "known_error": "In our tests on 74 crystals, 83 quadrupole couplings of various elements lay typically 10% from the measured ones, and within 25% four times in five, though small ones can be far off."}, "notes": ["The gradients are for atoms at rest. Vzz is the tensor's principal value of largest size. A coupling is the size of eQVzz/h, for the isotope's tabulated quadrupole moment Q (Stone, IAEA, INDC(NDS)-0833, 2021). A site's number counts its element's sites in the structure's order.", "Spin–orbit coupling is left out, which can move the gradients at and beside In. In our tests it moved some heavy elements' by next to nothing, and Bi's in Bi₂Se₃ by over half."], "caution": "Some of these results are doubtful; see the notes after them.", "values": {"sites": {"Sc": {"Vzz_1e21_V_per_m2": -0.59, "asymmetry": 0.0, "isotope": "45Sc", "quadrupole_coupling_size_MHz": 3.13, "highest_NQR_line_MHz": 0.67}, "Mg": {"Vzz_1e21_V_per_m2": 0.79, "asymmetry": 0.51, "isotope": "25Mg", "quadrupole_coupling_size_MHz": 3.8, "highest_NQR_line_MHz": 1.09}, "In1": {"Vzz_1e21_V_per_m2": -9.68, "asymmetry": 0.0, "Vzz_axis": "along c (towards a neighbouring Sc)", "isotope": "115In", "quadrupole_coupling_size_MHz": 181, "highest_NQR_line_MHz": 30.1}, "In2": {"Vzz_1e21_V_per_m2": -8.7, "asymmetry": 0.31, "Vzz_axis": "towards a neighbouring Sc", "isotope": "115In", "quadrupole_coupling_size_MHz": 162, "highest_NQR_line_MHz": 26.9}}}, "structure": {"cell": {"a": 7.64, "c": 6.384}, "sites": [["Sc", "2a", 0, 0, 0], ["Mg", "4c", 0, 0.5, 0], ["In", "2b", 0, 0, 0.5], ["In", "8f", 0.25, 0.25, 0.25]], "relaxed_in": "r²SCAN", "starting_structure": "a calculated one from the Alexandria database"}, "ground_state": {"method": "r²SCAN", "program": "dft", "energy_above_hull_meV_per_atom": 68, "magnetic_order": "none"}, "notes_on_the_results": {"notes": ["By Löwdin's projections, In1's p orbital along the axis of Vzz holds 0.79 electrons, and the two across it 0.65 each on average; In2's p orbital along the axis of Vzz holds 0.86 electrons, and the two across it 0.78 each on average. These counts move charge from anions to cations, so they compare only between sites with like neighbours, and to about 0.03 electron. In our tests an imbalance of under 0.2 electron followed the gradient poorly.", "At Sc and Mg, a coarser mesh of k-points may change the gradient by up to a quarter, or by 0.04 × 10²¹ V/m² where it is small."]}, "run_times": {"this_property": ["r²SCAN single point with electric field gradients (8 atoms, 13×13×13 k-mesh): 10 s on 16 vCPUs (AMD EPYC).", "r²SCAN single point with electric field gradients (8 atoms, 10×10×10 k-mesh): 20 s on 4 vCPUs (AMD EPYC).", "r²SCAN single point (8 atoms, 8×8×8 k-mesh): 18 s on 4 vCPUs (AMD EPYC).", "Together these used 5.2 vCPU-minutes."]}}